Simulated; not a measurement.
{"formula": "NH4BAsO4F", "space_group": "Cc", "property": "Seebeck coefficient against doping and temperature", "of": {"carriers": "holes"}, "method": {"name": "Boltzmann equation at a constant relaxation time, on HSE06's bands with spin–orbit coupling, as our own script fitted them to its levels and r²SCAN's", "program": "The DFT code and BoltzTraP2 26.3.1", "known_error": "In our only tests with gaps over 1 eV in r²SCAN, on three oxides and TiCoSb, whose gaps reach 2.2 eV, it fell short of all 14 measured coefficients, typically by a third. Our checks add no k-points between the lines that a note describes, so a value can occasionally be off by several times what they show, above all where many bands cross near an edge, as in a supercell."}, "notes": ["Each mass is that of one parabolic band with as many holes and the same conductivity or Seebeck coefficient.", "The values without an axis are for grains of all orientations side by side. In so low a symmetry the axes are the conductivity's principal ones, which are found anew at each doping and temperature.", "While one sign of carrier conducts, the coefficient depends on how the relaxation time changes with energy, and not on its length. The second set of values has scattering in proportion to the density of states, which in doped crystals missed measurements by more, nearly always falling short, and sometimes had the wrong sign.", "Doping only moves the Fermi level in the static crystal's bands, which is crude at 10²¹ per cm³. Phonon drag and polarons are left out, and whether the crystal can be so doped or so heated isn't calculated.", "The remaining notes are on the crystal's structure and ground state.", "The gap in r²SCAN+rVV10 is typically 20 to 30% too narrow, by our tests."], "caution": "Some of these results are doubtful; see the notes after them.", "values": {"net_doping_per_cm3": [1e+18, 1e+19, 1e+20, 1e+21], "seebeck_coefficient_microvolt_per_K": {"300 K": [810, 611, 413, 216], "600 K": [866, 668, 470, 271], "900 K": [904, 706, 507, 309]}, "seebeck_coefficient_with_scattering_by_density_of_states_microvolt_per_K": {"300 K": [727, 529, 332, 145], "600 K": [834, 636, 438, 244], "900 K": [895, 697, 499, 304]}, "seebeck_coefficient_by_axis_microvolt_per_K": {"best conducting": {"300 K": [809, 611, 412, 213], "600 K": [862, 663, 465, 266], "900 K": [905, 707, 508, 311]}, "second": {"300 K": [819, 620, 422, 228], "600 K": [876, 678, 480, 281], "900 K": [906, 708, 510, 311]}, "third": {"300 K": [798, 599, 401, 207], "600 K": [862, 664, 465, 267], "900 K": [897, 699, 500, 302]}}, "conductivity_over_relaxation_time_1e18_per_ohm_m_s": {"300 K": [0.0012, 0.012, 0.12, 1.1], "600 K": [0.00067, 0.0067, 0.067, 0.64], "900 K": [0.00051, 0.0051, 0.05, 0.49]}, "conductivity_over_relaxation_time_by_axis_1e18_per_ohm_m_s": {"best conducting": {"300 K": [0.0018, 0.018, 0.18, 1.7], "600 K": [0.00099, 0.0099, 0.098, 0.93], "900 K": [0.00073, 0.0073, 0.073, 0.71]}, "second": {"300 K": [0.001, 0.01, 0.1, 0.94], "600 K": [0.00064, 0.0064, 0.063, 0.61], "900 K": [0.00049, 0.0049, 0.049, 0.48]}, "third": {"300 K": [0.00075, 0.0075, 0.073, 0.65], "600 K": [0.0004, 0.004, 0.039, 0.37], "900 K": [0.00029, 0.0029, 0.029, 0.28]}}, "fermi_level_below_the_valence_band_top_eV": {"300 K": [-0.19, -0.13, -0.07, -0.01], "600 K": [-0.44, -0.32, -0.2, -0.08], "900 K": [-0.7, -0.52, -0.34, -0.16]}, "conductivity_mass_in_electron_masses": {"300 K": [24, 24, 24, 26], "600 K": [42, 42, 42, 44], "900 K": [56, 56, 56, 58]}, "seebeck_mass_in_electron_masses": {"300 K": [12, 12, 12, 11], "600 K": [9.0, 9.0, 8.9, 8.7], "900 K": [8.0, 8.0, 8.0, 7.9]}, "highest_power_factor_over_relaxation_time_1e10_W_per_m_K2_s": {"300 K": 5.0, "600 K": 4.7, "900 K": 4.7}, "doping_at_that_power_factor_per_cm3": {"300 K": 1e+21, "600 K": 1e+21, "900 K": 1e+21}, "seebeck_coefficient_at_that_power_factor_microvolt_per_K": {"300 K": 216, "600 K": 271, "900 K": 309}, "gap_of_these_bands_eV": 6.86}, "structure": {"cell": {"a": 4.404, "b": 8.079, "c": 12.468, "beta": 90.15}, "sites": [["N", "4a", 0, 0.1487, 0], ["H", "4a", 0.0365, 0.1545, 0.0807], ["H", "4a", 0.1773, 0.0856, -0.0357], ["H", "4a", 0.302, 0.4137, 0.4836], ["H", "4a", 0.487, 0.2334, 0.468], ["B", "4a", 0.1101, 0.16, 0.6948], ["As", "4a", 0.103, 0.4826, 0.7777], ["O", "4a", 0.2764, 0.3104, 0.7271], ["O", "4a", 0.3341, 0.0264, 0.6831], ["O", "4a", 0.3821, 0.3714, 0.2774], ["O", "4a", 0.4837, 0.0305, 0.4025], ["F", "4a", 0.4752, 0.3223, 0.0936]], "relaxed_in": "r²SCAN+rVV10", "starting_structure": "a measured one from the Crystallography Open Database"}, "ground_state": {"method": "r²SCAN+rVV10", "program": "dft", "energy_above_hull_meV_per_atom": 20, "magnetic_order": "none"}, "notes_on_the_results": {"notes": ["The holes are so heavy that they may hop rather than move in bands, which the calculation assumes.", "The bands are r²SCAN's, corrected by a fit to HSE06's own levels at 41 k-points. Near the edges the fit misses a point that is left out of it by about 2 meV, on average.", "The bands have a gap of 6.86 eV, against a gap of 5.55 eV in r²SCAN with spin–orbit coupling.", "The sums count the calculated bands' states within 1.2 eV of the band edges, with BoltzTraP2's limit on the Fermi function's argument (fd._FD_XMAX) set to 60. For the second set, our script finds the mean squared velocity at each energy in bins of 0.005 meV, on up to eight randomly shifted k-meshes.", "BoltzTraP2 interpolated the bands from 657 k-points that symmetry leaves distinct, and misses further points near the edges by about 1 meV. The crystal's lattice planes lie up to 12.5 Å apart, so each k-point near a band edge was put on a line of 16 across the zone, at right angles to those planes. As a check, the sums were repeated with lines of half as many, and with a Fourier series that is smoother from one line to the next, each time with other random shifts. That changes the given tables of Seebeck coefficients and conductivities by 4% or less, with a coefficient's size taken as at least 86 μV/K and at most 500.", "The highest power factor is sought among the dopings of 10¹⁷ to 10²¹ per cm³ that give the coefficient the carriers' own sign, and leave the Fermi level within 0.5 eV of the gap. At 300, 600 and 900 K it is still rising at one of those limits."]}, "run_times": {"this_property": ["r²SCAN single point (24 atoms, 50 k-points): 15 s on 4 vCPUs (AMD EPYC).", "r²SCAN single point (24 atoms, 192 k-points): 11 s on 16 vCPUs (AMD EPYC).", "r²SCAN single point with band energies (24 atoms, 50 k-points, bands at 75 k-points): 13 s on 16 vCPUs (AMD EPYC).", "r²SCAN single point with band energies (24 atoms, 50 k-points, bands at 5 k-points): 15 s on 4 vCPUs (AMD EPYC).", "r²SCAN+SOC single point with band energies, 5 runs (24 atoms, 50 k-points): from 14 s (bands at 4 k-points) to 46 s (bands at 60 k-points) on 16 vCPUs (AMD EPYC), summing to 2.2 min.", "Gaussian-process model of a hybrid's correction to the bands, 3 runs: 1 to 2 s each on 4 vCPUs (Intel Xeon), summing to 5 s.", "HSE06+SOC single point with band energies, 2 runs (24 atoms, 24 k-points, light settings): 2.8 min (bands at 12 k-points) and 3.1 min (bands at 18 k-points) on 16 vCPUs (AMD EPYC).", "r²SCAN+SOC single point with band energies, 5 runs (24 atoms, 50 k-points): from 93 s to 2.5 min (both of those: bands at 111 k-points) on 16 vCPUs (Intel Xeon), summing to 10 min.", "BoltzTraP2, band interpolation and Boltzmann transport, 3 runs (24 atoms, 24 bands): from 58 s (333 irreducible k-points) to 1.9 min (657 irreducible k-points) on 4 vCPUs, summing to 3.9 min.", "Together these used 5.3 vCPU-hours."]}}